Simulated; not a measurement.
{"formula": "Rb2Mg3HgF12", "space_group": "R-3m", "property": "refractive index and optical absorption", "method": {"name": "r²SCAN by independent particles, moved to HSE06's gap, without excitons, local fields, phonons or spin–orbit coupling", "program": "dft", "known_error": "We have no test on magnets, and in our tests on 54 other crystals with direct gaps over 1.2 eV, it missed the refractive index measured below the gap by 3% on average."}, "notes": ["The onsets share the error of HSE06's gap. We have no test on such magnets, and in our tests on 44 magnetic insulators of 3d metals HSE06 missed the measured gap by 0.7 eV on average.", "Coordinates of k are in the reciprocal axes of the conventional cell.", "The remaining notes are on the crystal's structure and ground state.", "r²SCAN can choose the wrong magnetic order, or give one to a crystal that really has none."], "caution": "Some of these results are doubtful; see the notes after them.", "structure": {"cell": {"a": 7.281, "c": 18.378}, "sites": [["Rb", "6c", 0, 0, 0.4007], ["Mg", "9d", 0.5, 0, 0.5], ["Hg", "3a", 0, 0, 0], ["F", "18h", 0.1293, 0.8707, 0.1806], ["F", "18h", 0.1445, 0.8555, 0.9443]], "relaxed_in": "r²SCAN", "starting_structure": "a calculated one from the Alexandria database"}, "values": {"refractive_index_at_long_wavelengths": 1.79, "electronic_permittivity": 3.22, "refractive_index_at_589_nm": 2.37, "refractive_index_at_589_nm_by_polarisation": {"across c": 2.3, "along c": 2.5}, "birefringence_at_long_wavelengths": 0.051, "birefringence_at_589_nm": 0.199, "abbe_number": null, "onset_of_direct_absorption_at_1_per_μm_eV": 1.69, "onset_above_band_gap_eV": 0.01, "onset_of_direct_absorption_at_10_per_μm_eV": 1.84, "direct_absorption_at_589_nm_per_μm": 9.4, "efficiency_of_an_ideal_solar_cell_0.5_μm_thick_by_direct_absorption_percent": 28.5}, "ground_state": {"method": "r²SCAN", "program": "dft", "energy_above_hull_meV_per_atom": 62, "magnetic_order": "ferromagnetic"}, "notes_on_the_results": {"notes": ["Every transition is moved up by 1.11 eV, which makes the least direct gap 1.69 eV, as in HSE06. That is also its band gap.", "The transition across r²SCAN's least direct gap, at a point near k = (0.31, 0.31, 0), is forbidden or nearly so: its Kane energy 2|p|²/m is under 0.01 eV. No transition at that point up to 3.0 eV higher has a mean Kane energy of 1 eV.", "The polarisations' onsets lie close together: their spread, from where one reaches 1 per μm to where all do, is 0.01 eV.", "Up to 9 eV, the mean ε₂, smoothed by 0.1 eV, has 6 peaks, of which the lowest in energy and the most prominent are 5.3 at 2.3 eV, 1.4 at 3.9 eV, 2.2 at 4.6 eV and 1.2 at 5.1 eV.", "Light of 589 nm lies above the direct gap, so the index there is the real part of a complex one, which we haven't tested and which can change fast with the wavelength. The mean index doesn't rise from 656 nm to 486, where it is 2.13 and 1.15, so it has no Abbe number.", "Sunlight (AM1.5G) offers 22.9 mA/cm² above the band gap of 1.69 eV, of which a film 500 nm thick on a mirror, with no reflection at its front, absorbs 22.3. With only the radiative loss of a perfect absorber with that gap, a film's efficiency would be 28.5%. That is as uncertain as the absorption near the edge.", "The shift exceeds the gap that it corrects, so the strength of the absorption near the edge is uncertain. Where that absorption is strong, the index is uncertain too, even at long wavelengths. In a magnet one shift for all transitions is crude, and those within an ion's own shell, which colour many such crystals, are missing. If p, d or f levels of Hg form a band edge, spin–orbit coupling mixes them, which can brighten a weak or forbidden transition, though not one that parity forbids.", "The remaining notes are on the crystal's structure and ground state.", "The spins lie 7.3 Å or more apart and hardly couple, so they would be paramagnetic at all but the lowest temperatures.", "At its size, the gap in r²SCAN is typically 20 to 40% too narrow, by our tests, and can be under half the real one."]}, "run_times": {"this_property": ["HSE06 single point with band energies (18 atoms, 3×3×3 k-mesh, bands at 6 k-points, spin-polarised): 64 s on 16 vCPUs (Intel Xeon).", "r²SCAN single point with independent-particle optics (18 atoms, 150 k-points, 136 bands, k·p interpolation between the k-points, spin-polarised): 49 s on 16 vCPUs (Intel Xeon).", "r²SCAN single point with independent-particle optics (18 atoms, 150 k-points, 1 k-point for the optics, 24 empty bands, spin-polarised): 22 s on 16 vCPUs (Intel Xeon).", "Together these used 36 vCPU-minutes."]}}